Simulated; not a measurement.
{"formula": "BaCaMg10", "space_group": "Pmmm", "property": "plasma frequency and Fermi velocity", "method": {"name": "r²SCAN", "program": "The DFT code and BoltzTraP2 26.3.1", "known_error": "In our tests on 28 metals, its plasma frequencies missed the measured ones by 13% in the median and were mostly too high, most of all in the magnets Fe and FeSn, at 1.7 and 2.6 times the measured."}, "notes": ["BoltzTraP2 interpolated the bands from 5130 irreducible k-points. The sums over the Fermi surface are at 300 K, without spin–orbit coupling. The plasma frequency is Drude's, unscreened. All electrons are taken to have one mean free path λ, which isn't calculated. Correlations that make electrons heavier are left out."], "values": {"plasma_frequency_eV": 4.28, "rms_fermi_velocity_1e5_m_per_s": 5.8, "resistivity_times_mean_free_path_1e-16_ohm_m2": 17.3, "lowest_plasma_frequency_eV": 3.82, "highest_plasma_frequency_eV": 4.95, "resistivity_times_mean_free_path_along_best_axis_1e-16_ohm_m2": 13.9, "resistivity_times_mean_free_path_along_worst_axis_1e-16_ohm_m2": 19.9}, "structure": {"cell": {"a": 5.026, "b": 6.192, "c": 10.772}, "sites": [["Ba", "1a", 0, 0, 0], ["Ca", "1g", 0, 0.5, 0.5], ["Mg", "1d", 0.5, 0, 0.5], ["Mg", "1f", 0.5, 0.5, 0], ["Mg", "2q", 0, 0, 0.342], ["Mg", "2r", 0, 0.5, 0.1774], ["Mg", "4v", 0.5, 0.2526, 0.2558]], "relaxed_in": "r²SCAN", "starting_structure": "a calculated one from the Alexandria database"}, "ground_state": {"method": "r²SCAN", "program": "dft", "energy_above_hull_meV_per_atom": 44, "magnetic_order": "none"}, "notes_on_the_results": {"notes": ["The plasma frequency is 4.95 eV along a, 4.00 along b and 3.82 along c, with a root mean square of 4.28. On their own k-mesh, these sums have 0.58 states per eV and atom at the Fermi level.", "The resistivity times λ is 13.9 × 10⁻¹⁶ Ω m² along a, 19.4 along b and 19.9 along c, with a harmonic mean of 17.3."]}, "run_times": {"this_property": ["r²SCAN single point with band energies, 13 runs (12 atoms, 144 k-points): from 9 s (bands at 56 k-points) to 61 s (bands at 1,710 k-points) on 16 vCPUs (AMD EPYC), summing to 5.9 min.", "BoltzTraP2, band interpolation and Boltzmann transport, 5 runs (12 atoms): from 4 s (9 bands, 56 irreducible k-points) to 31 s (10 bands, 1,859 irreducible k-points) on 4 vCPUs (AMD EPYC), summing to 56 s.", "BoltzTraP2, band interpolation and Boltzmann transport (12 atoms, 10 bands, 5,130 irreducible k-points): 2.1 min on 32 vCPUs (AMD EPYC).", "Together these used 2.8 vCPU-hours."]}}